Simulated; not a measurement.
{"material": "amorphous SiO₂/largely crystalline HfO₂ with an oxide layer of 75% Gd and 25% Ra", "family": "dipole layers between amorphous silica and largely crystalline hafnia", "design": {"dopant": "Gd", "codopant": "Ra", "share": 25}, "added_cations_1e14_per_cm2": {"Gd": 5.44, "Ra": 1.81}, "method": "Learned potentials made this structure. NEP89 quenched the two films, and PET-MAD relaxed them, and then, with every mass set to 25 u, melted the middle of the stack at 5000 K, held it at 3200 K for 4.5 ps, cooled it to 1400 K in 9 ps and then to 100 K, and relaxed it. r²SCAN in VASP at 420 eV (PAW, Γ point, dipole correction) then relaxed it for up to 12 steps, towards 0.12 eV/Å. Atoms tagged 0 stayed where the potentials put them, and those tagged 2 moved as one body. A threshold shift is the vacuum step of a blank, which is the same stack with a layer of HfO₂, less this stack's. The learned potential is poor for open 4f shells, so it melted Y in place of Gd, and only the DFT relaxation tells the two apart. There Gd is trivalent, with its 4f electrons held in the core, so their levels are left out of the gap. Our DFT code has no PAW file of Eu, Gd or Yb with 4f in the core, so VASP calculated these cells. The undoped ones are our DFT code's.", "check_against_measurements": "This method missed its check: for six elements, differences between mean shifts were 0.32 V off, where 0.25 was allowed and predicting no change gives 0.44. That supports a large change's direction, and not its size. The other quantities are unchecked. Measured with Gd alone, in other stacks: about −0.35 V from a cap of unknown dose, though +0.11 V without the gate's silicon overlayer (Caraveo-Frescas et al., Applied Physics Letters, 2012). No measured shift was compared for Ra.", "limits": "There is no silicon channel, gate metal or fixed charge, and the layer was put at the interface by hand. The potentials have no explicit long-range electrostatics. PET-MAD's energies favour large dipoles more than r²SCAN's do, so it probably exaggerates differences between layers. The slab's free faces can set its gap. The melt's height is fixed by an assumed volume for each oxide, which the added thickness mostly repeats.", "note": "This is one small glass. Its step scatters from glass to glass by 0.6 to 1.2 V, depending on the layer, so only the mean of many is a prediction. A state's shares are of its weight inside VASP's PAW spheres, and another division would give other shares.", "zero_of_the_shifts": "The blank only adds HfO₂ to HfO₂, which should shift nothing, yet its vacuum step lies 0.26 ± 0.05 V from that of the stack with no layer, for an unknown cause. So the zero of these shifts is unsure by about that much, and those from the blank were mostly more negative than the measured ones.", "threshold_shift_of_all_cells_V": {"mean": -0.665, "standard_error": 0.073, "cells": 128, "mean_from_the_stack_with_no_layer": -0.4}, "r2SCAN": {"vacuum_step_hafnia_less_silica_eV": -0.751, "slab_gap_eV": 4.233, "highest_filled_state_shares": {"Si": 0.0, "O": 0.89, "Hf": 0.1, "Gd": 0.01, "Ra": 0.0}, "lowest_empty_state_shares": {"Si": 0.0, "O": 0.14, "Hf": 0.86, "Gd": 0.0, "Ra": 0.0}, "threshold_shift_V": -0.668, "largest_force_left_eV_per_angstrom": 0.095, "dopants": {"Gd": {"effective_coordination_number": 5.27, "oxygen_bond_angstrom": 2.282, "share_of_its_oxygens_on_Si": 0.46, "share_of_its_oxygens_on_Hf": 0.5}, "Ra": {"effective_coordination_number": 6.2, "oxygen_bond_angstrom": 2.795, "share_of_its_oxygens_on_Si": 0.25, "share_of_its_oxygens_on_Hf": 0.67}}, "Si_O_Si_bridges": 45, "oxygens_on_one_Si": 7, "O_O_bonds": 0}, "structure_from_the_learned_potentials": {"cell_angstrom": [10.5, 10.5, 29.0], "elements": "Si O O Si Si Si Si O O Si Si O Si O O O O O O Si O O Si O O O O Si O Si O Si O O O O O O Si O O O Si O Si O Si Si O Si O Si Si O O Si O O O O O O O Si O Si O O O O O O O O O Hf Hf Hf O O O Hf O Hf O Hf O Hf Hf Hf O O O Hf O O Hf Hf O O Hf Hf O O O Hf O O Hf O O Hf O O O O O Hf Hf O O Hf O O Hf O O Hf Hf O O O O O O O O O O O Hf O O O Gd Ra Gd Gd O O Gd O O O O Gd O O Gd O O Ra O", "tags": "0001100000110101011101100110010111110111010011111000110111100100101010101212122222122221221121121121212111221112112121221122122221112112112111221111111111111111111", "positions_angstrom": [[0.76, 0.581, 5.724], [4.452, 4.374, 7.89], [8.65, 3.185, 6.614], [3.334, 3.425, 12.191], [8.79, 3.926, 10.17], [4.683, 7.5, 6.424], [5.706, 1.906, 5.817], [0.191, 9.733, 6.431], [2.17, 0.05, 5.072], [8.631, 1.666, 6.024], [7.226, 6.144, 10.506], [4.684, 7.719, 10.163], [9.533, 9.768, 7.574], [10.272, 2.363, 12.575], [4.379, 6.017, 5.811], [9.563, 4.58, 11.389], [1.183, 1.844, 6.65], [1.654, 0.576, 10.611], [7.354, 4.624, 9.974], [8.962, 1.606, 12.0], [5.341, 3.475, 5.552], [5.641, 10.05, 9.137], [5.952, 5.124, 13.052], [3.704, 10.429, 7.327], [3.813, 7.754, 7.78], [4.072, 9.968, 11.276], [0.778, 6.367, 11.308], [9.352, 4.511, 7.217], [2.787, 3.875, 5.914], [9.929, 5.992, 12.156], [4.206, 8.718, 5.434], [0.406, 3.456, 13.606], [10.325, 9.881, 8.992], [7.142, 4.232, 13.634], [8.463, 2.415, 10.664], [6.419, 8.973, 11.59], [7.197, 1.58, 5.274], [8.51, 6.792, 11.331], [3.243, 4.296, 9.055], [6.056, 5.941, 11.622], [8.646, 0.603, 7.267], [3.386, 3.867, 10.626], [1.56, 3.396, 6.861], [2.054, 3.38, 8.406], [3.392, 7.348, 9.252], [10.473, 5.049, 13.525], [1.594, 7.743, 11.405], [3.238, 0.813, 10.885], [2.18, 8.171, 9.923], [7.62, 7.162, 7.573], [9.89, 1.242, 5.031], [4.726, 0.668, 8.357], [5.308, 9.189, 10.475], [3.504, 1.81, 12.118], [8.622, 8.436, 7.57], [0.318, 10.181, 10.486], [7.101, 7.004, 9.125], [3.888, 1.41, 9.517], [4.54, 4.202, 12.97], [9.582, 4.357, 8.813], [0.354, 4.46, 6.582], [0.436, 8.91, 11.494], [4.675, 0.869, 5.097], [4.265, 4.461, 6.266], [7.974, 0.948, 13.102], [3.661, 10.243, 5.702], [2.863, 5.844, 9.246], [8.454, 5.859, 6.988], [2.664, 7.738, 12.578], [5.608, 1.663, 7.434], [9.492, 0.239, 11.257], [6.298, 7.531, 6.686], [4.599, 7.678, 18.096], [6.597, 1.744, 23.966], [4.941, 8.801, 20.339], [5.159, 1.743, 22.441], [6.069, 1.739, 18.149], [10.414, 5.239, 22.436], [6.271, 10.492, 22.154], [9.042, 5.237, 23.905], [3.745, 6.999, 21.961], [10.409, 1.743, 22.438], [2.05, 6.766, 18.565], [5.156, 8.744, 22.446], [3.743, 10.496, 21.958], [7.744, 10.492, 23.539], [9.003, 3.483, 21.953], [0.866, 8.607, 18.184], [7.747, 6.991, 23.539], [7.748, 3.488, 23.536], [1.105, 5.418, 16.215], [4.627, 10.084, 14.74], [3.786, 8.748, 23.918], [10.49, 6.711, 15.169], [7.212, 7.132, 18.279], [8.997, 6.993, 21.954], [3.523, 0.052, 19.863], [6.296, 8.923, 18.746], [1.345, 8.744, 23.966], [7.746, 5.295, 20.138], [2.494, 6.993, 23.543], [8.958, 3.612, 19.834], [6.28, 3.491, 22.145], [9.813, 1.763, 20.25], [6.282, 9.188, 16.663], [3.522, 3.293, 19.794], [1.031, 3.491, 22.146], [6.603, 5.239, 23.966], [0.644, 5.285, 18.202], [4.767, 0.045, 18.221], [3.813, 7.61, 15.394], [2.496, 3.491, 23.54], [4.931, 1.722, 20.29], [9.688, 3.835, 17.939], [1.023, 6.993, 22.152], [2.092, 3.993, 18.606], [1.021, 10.494, 22.152], [8.757, 7.023, 19.837], [2.492, 10.494, 23.542], [9.038, 8.743, 23.909], [7.723, 8.741, 20.172], [4.09, 9.167, 16.519], [3.787, 1.744, 23.915], [3.752, 3.49, 21.957], [3.539, 7.245, 19.781], [6.272, 6.994, 22.155], [1.35, 5.24, 23.966], [10.408, 8.744, 22.438], [5.163, 5.24, 22.442], [0.427, 8.292, 16.181], [7.232, 3.094, 18.976], [10.233, 8.671, 20.276], [8.994, 10.494, 21.952], [10.311, 5.21, 20.241], [4.67, 3.274, 18.126], [6.598, 8.742, 23.969], [10.174, 10.246, 18.199], [7.375, 8.711, 14.249], [1.345, 1.746, 23.967], [7.355, 0.281, 18.799], [9.054, 10.368, 19.842], [4.468, 5.301, 20.12], [3.791, 5.242, 23.911], [9.037, 1.738, 23.911], [4.559, 8.261, 13.391], [0.996, 1.712, 17.199], [8.057, 3.874, 15.625], [6.184, 5.097, 18.658], [9.971, 6.998, 18.247], [2.366, 1.603, 19.658], [6.953, 7.143, 15.884], [5.612, 6.354, 14.065], [8.769, 6.008, 15.697], [6.834, 1.931, 16.29], [2.373, 9.789, 17.314], [6.707, 0.179, 14.895], [6.385, 5.03, 16.503], [9.839, 7.287, 13.281], [8.474, 8.87, 12.434], [10.394, 2.984, 15.053], [2.354, 8.927, 19.838], [3.676, 5.004, 15.724], [2.037, 3.594, 13.199]]}, "structure_after_r2SCAN": {"cell_angstrom": [10.5, 10.5, 29.0], "elements": "Si O O Si Si Si Si O O Si Si O Si O O O O O O Si O O Si O O O O Si O Si O Si O O O O O O Si O O O Si O Si O Si Si O Si O Si Si O O Si O O O O O O O Si O Si O O O O O O O O O Hf Hf Hf O O O Hf O Hf O Hf O Hf Hf Hf O O O Hf O O Hf Hf O O Hf Hf O O O Hf O O Hf O O Hf O O O O O Hf Hf O O Hf O O Hf O O Hf Hf O O O O O O O O O O O Hf O O O Gd Ra Gd Gd O O Gd O O O O Gd O O Gd O O Ra O", "tags": "0001100000110101011101100110010111110111010011111000110111100100101010101212122222122221221121121121212111221112112121221122122221112112112111221111111111111111111", "positions_angstrom": [[0.76, 0.581, 5.724], [4.452, 4.374, 7.89], [8.65, 3.185, 6.614], [3.33, 3.505, 12.198], [8.713, 4.003, 10.135], [4.683, 7.5, 6.424], [5.706, 1.906, 5.817], [0.191, 9.733, 6.431], [2.17, 0.05, 5.072], [8.631, 1.666, 6.024], [7.157, 6.203, 10.47], [4.613, 7.732, 10.176], [9.533, 9.768, 7.574], [10.276, 2.512, 12.484], [4.379, 6.017, 5.811], [9.414, 4.683, 11.38], [1.183, 1.844, 6.65], [1.668, 0.68, 10.532], [7.297, 4.708, 9.853], [8.965, 1.74, 11.936], [5.341, 3.475, 5.552], [5.621, 10.031, 9.106], [5.917, 5.22, 13.034], [3.704, 10.429, 7.327], [3.813, 7.754, 7.78], [4.028, 10.017, 11.234], [0.651, 6.465, 11.169], [9.352, 4.511, 7.217], [2.787, 3.875, 5.914], [9.836, 6.113, 12.087], [4.206, 8.718, 5.434], [0.376, 3.615, 13.532], [10.32, 9.916, 8.978], [7.162, 4.397, 13.605], [8.392, 2.497, 10.61], [6.373, 9.013, 11.546], [7.197, 1.58, 5.274], [8.422, 6.886, 11.29], [3.237, 4.31, 9.053], [5.988, 5.948, 11.558], [8.646, 0.603, 7.267], [3.41, 3.92, 10.623], [1.56, 3.396, 6.861], [2.054, 3.38, 8.406], [3.343, 7.354, 9.237], [10.445, 5.206, 13.435], [1.523, 7.798, 11.339], [3.239, 0.896, 10.865], [2.129, 8.207, 9.855], [7.62, 7.162, 7.573], [9.89, 1.242, 5.031], [4.726, 0.668, 8.357], [5.255, 9.198, 10.448], [3.478, 1.88, 12.115], [8.622, 8.436, 7.57], [0.332, 10.286, 10.449], [7.044, 7.074, 9.097], [3.934, 1.468, 9.508], [4.544, 4.24, 12.994], [9.582, 4.357, 8.813], [0.354, 4.46, 6.582], [0.45, 9.034, 11.465], [4.675, 0.869, 5.097], [4.265, 4.461, 6.266], [7.967, 1.085, 13.009], [3.661, 10.243, 5.702], [2.814, 5.853, 9.204], [8.454, 5.859, 6.988], [2.576, 7.747, 12.524], [5.608, 1.663, 7.434], [9.531, 0.39, 11.197], [6.298, 7.531, 6.686], [4.63, 7.975, 18.012], [6.583, 2.109, 23.808], [4.94, 9.163, 20.203], [5.145, 2.108, 22.282], [6.054, 2.069, 18.08], [10.401, 5.603, 22.278], [6.258, 10.857, 21.995], [9.028, 5.602, 23.746], [3.732, 7.363, 21.803], [10.395, 2.107, 22.279], [2.045, 7.114, 18.44], [5.143, 9.109, 22.288], [3.73, 10.861, 21.8], [7.731, 10.856, 23.38], [8.99, 3.848, 21.795], [0.865, 8.935, 18.016], [7.733, 7.356, 23.38], [7.734, 3.853, 23.378], [1.108, 5.668, 16.102], [4.546, 10.314, 14.633], [3.772, 9.113, 23.76], [10.52, 6.942, 15.049], [7.242, 7.489, 18.169], [8.984, 7.358, 21.795], [3.523, 0.39, 19.727], [6.308, 9.267, 18.631], [1.331, 9.108, 23.807], [7.782, 5.646, 20.014], [2.481, 7.358, 23.384], [8.963, 3.962, 19.69], [6.266, 3.856, 21.987], [9.808, 2.111, 20.088], [6.251, 9.496, 16.557], [3.505, 3.638, 19.657], [1.017, 3.855, 21.987], [6.589, 5.604, 23.808], [0.654, 5.634, 18.077], [4.76, 0.366, 18.088], [3.832, 7.84, 15.367], [2.482, 3.855, 23.381], [4.939, 2.068, 20.145], [9.69, 4.19, 17.811], [1.01, 7.357, 21.994], [2.107, 4.359, 18.479], [1.008, 10.859, 21.994], [8.77, 7.383, 19.696], [2.478, 10.859, 23.384], [9.024, 9.108, 23.75], [7.738, 9.096, 20.037], [4.079, 9.441, 16.425], [3.774, 2.108, 23.756], [3.739, 3.854, 21.799], [3.52, 7.599, 19.649], [6.258, 7.358, 21.996], [1.337, 5.605, 23.807], [10.395, 9.108, 22.28], [5.15, 5.605, 22.283], [0.46, 8.53, 16.03], [7.248, 3.438, 18.835], [10.232, 9.026, 20.143], [8.98, 10.858, 21.793], [10.325, 5.554, 20.104], [4.66, 3.602, 18.01], [6.584, 9.107, 23.81], [10.14, 10.533, 18.037], [7.336, 8.945, 14.168], [1.331, 2.111, 23.809], [7.344, 0.621, 18.693], [9.061, 10.716, 19.686], [4.429, 5.648, 20.016], [3.777, 5.606, 23.752], [9.024, 2.102, 23.753], [4.482, 8.397, 13.344], [0.995, 2.064, 17.135], [8.12, 4.115, 15.635], [6.17, 5.458, 18.572], [9.983, 7.335, 18.12], [2.39, 1.948, 19.53], [6.92, 7.396, 15.788], [5.557, 6.488, 13.984], [8.796, 6.306, 15.615], [6.804, 2.193, 16.231], [2.367, 10.095, 17.182], [6.639, 0.455, 14.8], [6.397, 5.298, 16.42], [9.802, 7.438, 13.174], [8.442, 9.041, 12.36], [10.342, 3.159, 14.969], [2.36, 9.278, 19.698], [3.693, 5.177, 15.756], [2.01, 3.721, 13.15]]}, "run_times": ["melt and quench of 2 cells with the learned potential PET-MAD, 64 runs (163 atoms): 2,218 to 5,334 s each on 4 vCPUs (AMD EPYC, Intel Xeon).", "r²SCAN relaxation in VASP, 128 runs (163 atoms): 1,166 to 4,806 s each on 16 vCPUs (AMD EPYC, Intel Xeon).", "HSE06 single point in VASP, 4 runs (163 atoms): 1,309 to 2,585 s each on 16 vCPUs (AMD EPYC, Intel Xeon)."]}